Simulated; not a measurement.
{"formula": "AuInS2", "space_group": "P2_1", "property": "refractive index and optical absorption", "method": {"name": "r²SCAN+rVV10 by independent particles, moved to HSE06's gap, without excitons, local fields, phonons or spin–orbit coupling", "program": "dft", "known_error": "In our tests on 54 crystals with direct gaps over 1.2 eV, it missed the refractive index measured below the gap by 3% on average, while Abbe numbers were about a quarter too high, and absorption near the edge was often only half the measured."}, "notes": ["If p, d or f levels of Au form a band edge, spin–orbit coupling mixes them, which can brighten a weak or forbidden transition, though not one that parity forbids, and can shrink the spread between polarisations.", "The onsets share the error of HSE06's gap. In our tests on 150 semiconductors to which it gave 1 to 4 eV, HSE06 missed the measured gap by 0.3 eV on average, and was up to about 1 eV too narrow in ionic ones.", "Coordinates of k are in the reciprocal axes of the conventional cell.", "The remaining notes are on the crystal's structure and ground state.", "With spin–orbit coupling a gap in r²SCAN+rVV10 is usually too narrow, so it needn't be nearer the real one than the gap without."], "caution": "Some of these results are doubtful; see the notes after them.", "values": {"refractive_index_at_long_wavelengths": 2.57, "electronic_permittivity": 6.61, "refractive_index_at_589_nm": 2.79, "refractive_index_at_589_nm_by_polarisation": {"along a": 2.67, "perpendicular to the ab plane": 2.82, "along b": 2.89}, "birefringence_at_long_wavelengths": 0.154, "birefringence_at_589_nm": 0.223, "abbe_number": null, "onset_of_direct_absorption_at_1_per_μm_eV": 2.19, "onset_above_band_gap_eV": 0.57, "onset_of_direct_absorption_at_10_per_μm_eV": 3.69, "direct_absorption_at_589_nm_per_μm": 0.34, "efficiency_of_an_ideal_solar_cell_0.5_μm_thick_by_direct_absorption_percent": 17.4}, "structure": {"cell": {"a": 3.728, "b": 6.038, "c": 8.717, "beta": 100.22}, "sites": [["Au", "2a", -0.0018, 0, 0.0013], ["In", "2a", 0.2875, 0.1791, 0.5938], ["S", "2a", 0.1196, 0.7476, 0.2009], ["S", "2a", 0.2978, 0.76, 0.6027]], "relaxed_in": "r²SCAN+rVV10", "starting_structure": "a calculated one from the Alexandria database"}, "ground_state": {"method": "r²SCAN+rVV10", "program": "dft", "energy_above_hull_meV_per_atom": 59, "magnetic_order": "none"}, "notes_on_the_results": {"notes": ["Every transition is moved up by 0.60 eV, which makes the least direct gap 1.62 eV, as in HSE06. That is also its band gap, to within 0.02 eV.", "The transition across r²SCAN+rVV10's least direct gap, at the zone-boundary point k = (0.5, 0, 0), is weak: its Kane energy 2|p|²/m is 0.26 eV, as a mean over polarisations. The first transition at that point whose mean Kane energy is 1 eV or more lies 2.05 eV higher.", "Direct absorption that is under 1 per μm, but can still matter in a thick piece, begins at the least direct gap of 1.62 eV.", "Some polarisation reaches 1 per μm at 1.65 eV, but from 1.83 to 2.14 eV none does, and only at 2.74 eV do they all. The first polarisation lies along b and the last nearly perpendicular to the ab plane, 90° apart. In between, the strongest absorption falls back to 0.55 per μm, at 2.10 eV.", "Up to 9 eV, the mean ε₂, smoothed by 0.1 eV, has a peak of 9.9 at 4.6 eV.", "Light of 589 nm lies above the direct gap, so the index there is the real part of a complex one, which we haven't tested and which can change fast with the wavelength. The mean index rises by 0.1520 from 656 to 486 nm, for an Abbe number of 11.8, which doesn't count, since the crystal absorbs at or near those wavelengths.", "Sunlight (AM1.5G) offers 25.0 mA/cm² above the band gap of 1.61 eV, of which a film 500 nm thick on a mirror, with no reflection at its front, absorbs 14.5. With only the radiative loss of a perfect absorber with that gap, a film's efficiency would be 17.4%.", "Spin–orbit coupling, which is left out, narrows the least direct gap by 0.12 eV, and may move the onsets by as much.", "A weaker band lies below the main absorption, and the onset at 1 per μm may be either's.", "The remaining notes are on the crystal's structure and ground state.", "The crystal lies 59 meV per atom above another structure of this formula, one from OQMD in space group R-3m.", "At its size, the gap in r²SCAN+rVV10 is typically 20 to 40% too narrow, by our tests, and can be under half the real one."]}, "run_times": {"this_property": ["HSE06 single point with band energies (8 atoms, 84 k-points, bands at 3 k-points): 39 s on 16 vCPUs (Intel Xeon).", "r²SCAN+rVV10 single point with independent-particle optics (8 atoms, 84 k-points, 80 bands, k·p interpolation between the k-points): 26 s on 4 vCPUs (AMD EPYC).", "r²SCAN+rVV10 single point with independent-particle optics (8 atoms, 84 k-points, 1 k-point for the optics, 13 empty bands): 14 s on 4 vCPUs (AMD EPYC).", "Together these used 13 vCPU-minutes."]}}